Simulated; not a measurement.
{"material": "amorphous Ge₀.₆Mg₀.₄O₁.₆ on 4H-SiC", "family": "amorphous insulators on GaN and silicon carbide", "design": {"channel": "4H-SiC", "host": "Ge", "guest": "Mg", "share": 0.4, "nitrogen": 0}, "what": "one cell of amorphous Ge₀.₆Mg₀.₄O₁.₆", "formula": "Mg18Ge27O72", "method": "Quenched from the melt with the learned potential PET-MAD, which also gave the vibrations, and relaxed with its cell in r²SCAN (our DFT code). The gap with vibrations is from one snapshot, so its difference from the gap at rest is noisy. A gap is at Γ. It passes over one filled level for every 20 anions, and up to as many empty ones that are spread over fewer than ten atoms. The optical permittivity is from r²SCAN in VASP.", "check_against_measurements": {"summary": "Barriers for holes were compared with 18 photoemission values from three groups, mostly of simple oxides on GaN. A change of insulator within one group's values was 0.63 eV off, against 1.03 eV for predicting no change, but among the metal oxides alone it was hardly better than predicting no change. Barriers for electrons failed the same check (1.6 eV off, no better than no change), and oxynitrides, the interface's own dipole and the other properties are unchecked.", "properties": {"barrier for holes": {"bar": "missed, with an error in a change of 0.63 eV, where 0.5 was allowed and predicting no change gives 1.03", "least_change_taken_as_resolved": "0.65 eV"}}, "failed": {"barrier for electrons": "an error in a change of 1.63 eV, against a bar of 0.50 and 1.60 for predicting no change"}}, "known_limit": "Against 12 measured cases on GaN and SiC, ten of this method's conduction edges were within about 0.8 eV, as often high as low. MgO's was about 3 eV too low, and that of an oxide of Al and Ti 1.5 eV too high. So a change in the barrier for electrons between insulators was no better than predicting none.", "caveats": ["By our own rule, a cell is partly crystallised if its cations' strongest Bragg peak is over half a perfect crystal's. Glassy ones have 0.15 to 0.4 of it, and some lie between.", "The hybrid's gaps of these glasses can miss those of real films by about 2 eV either way. Silica's is 9.9 eV against a measured 8.9 (Afanas'ev and Stesmans, 2000), and MgO's barriers on GaN are 2.3 eV for holes and 0.1 for electrons, against a measured 1.2 and 2.8 (Supardan and colleagues, 2019)."], "quench_ps": 14.4, "partly_crystallised": false, "density_g_cm3": 3.635, "optical_permittivity_zz": 2.727, "gap_ev": {"r2scan": 3.397, "hse06": 4.569, "dielectric_dependent_pbe0": 6.537, "dielectric_dependent_pbe0_with_vibrations": 6.184}, "cations": {"Ge": {"anions_around": 4.148, "median_bond_angstrom": 1.758}, "Mg": {"anions_around": 4.667, "median_bond_angstrom": 2.014}}, "largest_force_left_ev_angstrom": 0.041, "structure_from_learned_potential": {"lattice_angstrom": [[11.768, 0.0, 0.0], [0.0, 11.768, 0.0], [0.0, 0.0, 11.768]], "sites_fractional": [["O", 0.249, 0.9785, 0.7273], ["O", 0.2285, 0.3804, 0.5435], ["O", 0.6328, 0.043, 0.2001], ["O", 0.7774, 0.7892, 0.3264], ["O", 0.4514, 0.3133, 0.5961], ["O", 0.4491, 0.0179, 0.0192], ["O", 0.8623, 0.3526, 0.3301], ["Mg", 0.0764, 0.8351, 0.0073], ["O", 0.978, 0.7022, 0.2259], ["O", 0.9974, 0.7486, 0.4528], ["O", 0.7536, 0.0096, 0.4424], ["O", 0.4665, 0.4981, 0.4412], ["O", 0.3615, 0.5926, 0.9648], ["O", 0.3693, 0.5634, 0.7068], ["Ge", 0.3369, 0.5128, 0.8417], ["O", 0.5973, 0.6737, 0.9039], ["Mg", 0.3058, 0.5523, 0.1251], ["Ge", 0.5805, 0.9885, 0.9501], ["O", 0.9532, 0.1948, 0.4537], ["Mg", 0.9714, 0.6943, 0.8264], ["O", 0.6267, 0.4506, 0.0405], ["Mg", 0.9157, 0.0368, 0.4772], ["Mg", 0.3946, 0.2803, 0.2031], ["Ge", 0.5523, 0.919, 0.6845], ["Mg", 0.6392, 0.1974, 0.0938], ["O", 0.5371, 0.0477, 0.4272], ["Ge", 0.3456, 0.9192, 0.0567], ["O", 0.9997, 0.6785, 0.9956], ["O", 0.8048, 0.9971, 0.8049], ["Ge", 0.6623, 0.0998, 0.5165], ["Ge", 0.1587, 0.4, 0.9853], ["Ge", 0.017, 0.253, 0.8244], ["O", 0.8111, 0.7686, 0.8536], ["O", 0.1697, 0.7873, 0.632], ["Mg", 0.2525, 0.1367, 0.7577], ["Mg", 0.5389, 0.3432, 0.3978], ["Ge", 0.7266, 0.4028, 0.7296], ["O", 0.4451, 0.4053, 0.869], ["O", 0.2227, 0.5339, 0.3631], ["O", 0.0749, 0.8237, 0.8423], ["Mg", 0.6819, 0.9185, 0.3119], ["O", 0.9829, 0.5664, 0.7318], ["Ge", 0.982, 0.2565, 0.3239], ["O", 0.7974, 0.1337, 0.6197], ["O", 0.278, 0.9056, 0.1882], ["Ge", 0.0216, 0.0279, 0.2157], ["O", 0.4244, 0.4485, 0.1892], ["O", 0.8696, 0.2231, 0.8491], ["O", 0.8284, 0.4059, 0.6186], ["Mg", 0.3294, 0.7196, 0.6408], ["Ge", 0.8047, 0.8651, 0.7375], ["Ge", 0.9132, 0.639, 0.107], ["Ge", 0.1432, 0.4307, 0.4338], ["O", 0.3867, 0.0997, 0.2391], ["O", 0.204, 0.4465, 0.8482], ["O", 0.6521, 0.1152, 0.926], ["O", 0.2955, 0.954, 0.4245], ["Mg", 0.8507, 0.3703, 0.9793], ["O", 0.9196, 0.8016, 0.6695], ["O", 0.7771, 0.6916, 0.0781], ["Ge", 0.0378, 0.8232, 0.5753], ["Ge", 0.5319, 0.1047, 0.2883], ["O", 0.275, 0.1523, 0.5887], ["O", 0.3603, 0.6603, 0.2511], ["O", 0.3943, 0.187, 0.8258], ["O", 0.3231, 0.7627, 0.8013], ["Ge", 0.7875, 0.3977, 0.2079], ["Ge", 0.5632, 0.4947, 0.1614], ["O", 0.1584, 0.4925, 0.0946], ["O", 0.5801, 0.0661, 0.6494], ["O", 0.0466, 0.9692, 0.5522], ["O", 0.5268, 0.9101, 0.8312], ["O", 0.6073, 0.4845, 0.7083], ["Mg", 0.5117, 0.2144, 0.7121], ["O", 0.4821, 0.2457, 0.0561], ["Ge", 0.3595, 0.5884, 0.39], ["O", 0.6828, 0.8507, 0.6546], ["Mg", 0.6037, 0.5066, 0.8899], ["O", 0.9585, 0.9448, 0.3265], ["O", 0.6618, 0.4503, 0.2719], ["Mg", 0.2137, 0.9972, 0.5648], ["O", 0.4486, 0.8558, 0.6083], ["O", 0.6696, 0.2608, 0.7514], ["O", 0.6586, 0.2461, 0.4815], ["Mg", 0.8202, 0.282, 0.5043], ["O", 0.9562, 0.1635, 0.2111], ["Ge", 0.7689, 0.1405, 0.7712], ["O", 0.6612, 0.8826, 0.0174], ["O", 0.7715, 0.4522, 0.8599], ["Ge", 0.3286, 0.2705, 0.5198], ["O", 0.2355, 0.898, 0.9626], ["Ge", 0.9202, 0.7927, 0.3316], ["O", 0.4317, 0.794, 0.0684], ["O", 0.1487, 0.0834, 0.2786], ["O", 0.3627, 0.7039, 0.4788], ["O", 0.3746, 0.2762, 0.3804], ["O", 0.1073, 0.3357, 0.3234], ["O", 0.0169, 0.4718, 0.502], ["Ge", 0.2768, 0.0125, 0.2927], ["Ge", 0.2115, 0.8591, 0.8017], ["Mg", 0.4292, 0.8573, 0.4453], ["Ge", 0.7073, 0.7508, 0.9642], ["O", 0.0296, 0.324, 0.6945], ["Ge", 0.3992, 0.2776, 0.9426], ["O", 0.1153, 0.1524, 0.8386], ["O", 0.7779, 0.29, 0.1077], ["Mg", 0.4416, 0.7311, 0.91], ["O", 0.0211, 0.3473, 0.9471], ["O", 0.5769, 0.6439, 0.1694], ["O", 0.5188, 0.8443, 0.3033], ["Mg", 0.4739, 0.478, 0.6115], ["Ge", 0.4775, 0.7442, 0.2053], ["O", 0.2674, 0.2965, 0.0176], ["O", 0.8798, 0.4894, 0.1235], ["Ge", 0.9773, 0.4547, 0.6453], ["O", 0.0178, 0.9531, 0.0954], ["O", 0.5598, 0.2471, 0.259]]}, "structure_after_r2scan": {"lattice_angstrom": [[11.697, -0.331, -0.129], [-0.331, 12.059, 0.287], [-0.129, 0.287, 11.516]], "sites_fractional": [["O", 0.258, 0.98, 0.7239], ["O", 0.2259, 0.3769, 0.5354], ["O", 0.6323, 0.0468, 0.2012], ["O", 0.7709, 0.7953, 0.3288], ["O", 0.4564, 0.3233, 0.5835], ["O", 0.4585, 0.0147, 0.016], ["O", 0.8457, 0.3468, 0.3207], ["Mg", 0.0693, 0.847, 0.0016], ["O", 0.9775, 0.7126, 0.2308], ["O", 0.9944, 0.7558, 0.4548], ["O", 0.7514, 0.0092, 0.45], ["O", 0.4576, 0.5129, 0.44], ["O", 0.3623, 0.5921, 0.9657], ["O", 0.3773, 0.5686, 0.706], ["Ge", 0.3463, 0.5127, 0.8441], ["O", 0.5975, 0.6679, 0.9143], ["Mg", 0.3054, 0.5489, 0.1258], ["Ge", 0.5865, 0.9756, 0.9542], ["O", 0.9414, 0.194, 0.4492], ["Mg", 0.9689, 0.6923, 0.8261], ["O", 0.6545, 0.4714, 0.0724], ["Mg", 0.9176, 0.0357, 0.469], ["Mg", 0.4023, 0.2807, 0.1927], ["Ge", 0.5488, 0.9134, 0.6879], ["Mg", 0.6465, 0.1893, 0.094], ["O", 0.5358, 0.042, 0.4301], ["Ge", 0.347, 0.9169, 0.0525], ["O", 0.0045, 0.6835, 0.9992], ["O", 0.8097, 0.9928, 0.8117], ["Ge", 0.6653, 0.0959, 0.5239], ["Ge", 0.172, 0.3832, 0.9876], ["Ge", 0.0174, 0.2424, 0.8239], ["O", 0.8118, 0.7681, 0.8604], ["O", 0.1654, 0.7917, 0.6351], ["Mg", 0.2512, 0.1336, 0.7544], ["Mg", 0.5436, 0.3398, 0.4], ["Ge", 0.7248, 0.3964, 0.7353], ["O", 0.4571, 0.4158, 0.8793], ["O", 0.2113, 0.5347, 0.3548], ["O", 0.0687, 0.8291, 0.8343], ["Mg", 0.6802, 0.9218, 0.3172], ["O", 0.9868, 0.5677, 0.7315], ["Ge", 0.9618, 0.2585, 0.3128], ["O", 0.7904, 0.1335, 0.6305], ["O", 0.2808, 0.9056, 0.1869], ["Ge", 0.0163, 0.0345, 0.204], ["O", 0.428, 0.4495, 0.1806], ["O", 0.8694, 0.217, 0.8556], ["O", 0.8269, 0.4031, 0.6224], ["Mg", 0.3215, 0.7179, 0.6416], ["Ge", 0.8061, 0.8686, 0.7418], ["Ge", 0.918, 0.6393, 0.1133], ["Ge", 0.1322, 0.4276, 0.428], ["O", 0.3891, 0.1029, 0.2329], ["O", 0.2178, 0.4312, 0.8465], ["O", 0.661, 0.1019, 0.9181], ["O", 0.2911, 0.957, 0.4208], ["Mg", 0.8698, 0.3574, 0.98], ["O", 0.9089, 0.8032, 0.6655], ["O", 0.7818, 0.6896, 0.0897], ["Ge", 0.0329, 0.829, 0.5774], ["Ge", 0.5341, 0.1058, 0.2896], ["O", 0.2795, 0.1571, 0.5829], ["O", 0.3573, 0.6585, 0.2457], ["O", 0.3938, 0.1997, 0.8168], ["O", 0.315, 0.7599, 0.804], ["Ge", 0.768, 0.4072, 0.1939], ["Ge", 0.5652, 0.5101, 0.1799], ["O", 0.1637, 0.4727, 0.0936], ["O", 0.574, 0.0597, 0.6561], ["O", 0.0479, 0.9726, 0.5511], ["O", 0.5262, 0.8949, 0.8389], ["O", 0.6148, 0.4838, 0.7114], ["Mg", 0.5104, 0.2111, 0.6958], ["O", 0.5002, 0.2474, 0.0482], ["Ge", 0.3469, 0.5945, 0.3924], ["O", 0.6785, 0.8539, 0.6603], ["Mg", 0.6205, 0.5047, 0.9027], ["O", 0.9541, 0.9493, 0.3203], ["O", 0.6582, 0.4522, 0.2912], ["Mg", 0.217, 0.0048, 0.5587], ["O", 0.4446, 0.8488, 0.6087], ["O", 0.6655, 0.2565, 0.7551], ["O", 0.655, 0.2389, 0.4875], ["Mg", 0.8192, 0.2841, 0.5054], ["O", 0.9503, 0.1635, 0.2019], ["Ge", 0.7603, 0.1333, 0.7845], ["O", 0.6678, 0.8755, 0.0274], ["O", 0.776, 0.4406, 0.8691], ["Ge", 0.3273, 0.2788, 0.509], ["O", 0.2338, 0.9, 0.9573], ["Ge", 0.9149, 0.7975, 0.3299], ["O", 0.4302, 0.7962, 0.0655], ["O", 0.1511, 0.085, 0.2613], ["O", 0.3431, 0.7087, 0.4747], ["O", 0.374, 0.2824, 0.3684], ["O", 0.0919, 0.3377, 0.3174], ["O", 0.0137, 0.4701, 0.5013], ["Ge", 0.2744, 0.0142, 0.2829], ["Ge", 0.2099, 0.8567, 0.7936], ["Mg", 0.4199, 0.8603, 0.4426], ["Ge", 0.7095, 0.7484, 0.9739], ["O", 0.0295, 0.3296, 0.6989], ["Ge", 0.4094, 0.28, 0.9371], ["O", 0.1109, 0.1431, 0.829], ["O", 0.7757, 0.2942, 0.1041], ["Mg", 0.4437, 0.7314, 0.9081], ["O", 0.0334, 0.3256, 0.9517], ["O", 0.5786, 0.6553, 0.1801], ["O", 0.5158, 0.8454, 0.3053], ["Mg", 0.479, 0.4853, 0.6111], ["Ge", 0.4766, 0.7474, 0.2072], ["O", 0.2828, 0.2875, 0.0239], ["O", 0.8874, 0.4929, 0.1307], ["Ge", 0.9757, 0.4568, 0.6489], ["O", 0.0105, 0.963, 0.0828], ["O", 0.5661, 0.2463, 0.261]]}, "run_times": ["r²SCAN and HSE06 on the channel's crystal in our DFT code (8 atoms): 8 s on 16 vCPUs (Intel Xeon).", "melt, quench and vibrations of the glass with PET-MAD, 6 runs (117 atoms): 1,031 to 1,097 s each on 4 vCPUs (Intel Xeon).", "r²SCAN relaxation of the glass in our DFT code, 6 runs (117 atoms): 153 to 381 s each on 16 vCPUs (AMD EPYC, Intel Xeon).", "levels of the glass in our DFT code, once with HSE06 and twice with dielectric-dependent PBE0, 6 runs (117 atoms): 289 to 491 s each on 16 vCPUs (AMD EPYC).", "melt and quench of the insulator on the channel with PET-MAD, 10 runs (292 atoms): 1,388 to 2,058 s each on 16 vCPUs (AMD EPYC).", "r²SCAN relaxation of the stack in our DFT code, 10 runs (388 atoms): 175 to 1,020 s each on 16 vCPUs (AMD EPYC, Intel Xeon)."]}